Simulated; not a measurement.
{"title": "HF turning NH₂ into NH₃, on GaN(10-10), with one NH₂ on each top Ga and one H on each top N (after 1 HF)", "sort": "an anion's removal by an acid", "process": "chemical etching, by neutral molecules or atoms in a vacuum, with no ions, light or solvent", "equation": "*Ga + *NH₂ + HF(g) → *Ga–F + NH₃(g)", "notation": "A star marks an atom that is bound to the rest of the solid, a dot a dangling bond, and (g) one molecule or atom in the gas. A cation is written with every halogen that touches it, shared ones included, and without its other anions, so that isn't its valence.", "surface": "GaN(10-10), with one NH₂ on each top Ga and one H on each top N. The surface had already been through *Ga + *NH + HF(g) → *Ga–F + *NH–H. Each earlier step gave the lowest such product that a search found, whatever its barrier.", "molecules": ["HF, hydrogen fluoride"], "series": [{"series": "A molecule parts over two of the surface's atoms (the etchant: HF; the proton's relay: none; the earlier steps: 1 × HF on one anion; the atoms to which its halves are drawn: a cation and NH₂)", "what_changes": "the surface and its site", "here": "GaN(10-10), with one NH₂ on each top Ga and one H on each top N; Ga and NH₂"}, {"series": "A molecule parts over two of the surface's atoms (the etchant: HX; the proton's relay: none; the surface: GaN(10-10), with one NH₂ on each top Ga and one H on each top N; the earlier steps: 1 × HX on one N; the atoms to which its halves are drawn: Ga and NH₂)", "what_changes": "the halogen X", "here": "F"}], "method": {"slab": "The slab was cut from the bulk crystal, with 4 bilayers and the same ending on its back. That and the lowest 2 bilayers are held. The best arrangements from annealing with the learned potential PET-MAD-S were at most 0.01 eV lower in DFT. For this record DFT relaxed all but the 72 held atoms of the slab's 146 (Ga₄₈N₆₀H₃₇F), in a periodic cell of 10.85 by 10.35 Å at 118° (0.99 nm²) that is 30 Å high. The cell's sides and the held atoms' places were set beforehand, with our DFT code, another plane-wave PAW code.", "dft": "Plane-wave PAW DFT in VASP 6.6.1, with a cutoff of 500 eV, the Γ point alone, Gaussian smearing of 0.01 eV and a dipole correction. Each gas is one molecule in a box, at the same cutoff. The PAW datasets are VASP's F_GW_new, Ga_d, H_GW and N_GW_new, whose projectors are applied in real space on slabs. Structures were converged on r²SCAN+rVV10's own forces, to 0.03 eV/Å unless a doubt says otherwise, by our optimiser, in which a learned potential only chooses the next point. A few later relaxations took BFGS steps instead. Each energy is then a single point from a fresh start, with its total moment held at a whole number. Where a closed shell on a slab had orbitals that polarise easily, or a narrow gap, a start with opposed moments was tried too, and a triplet if that won, if the gap was narrow or, in r²SCAN+rVV10, if one atom had filled and empty levels close together. A molecule with a small gap was tried at other total moments. Other methods began from r²SCAN+rVV10's moments, and on a slab kept an open shell's total. The lowest state is given, and that search can miss a lower one. The values in HSE06-D3(BJ), rev-vdW-DF2 and RPBE are such single points on r²SCAN+rVV10's structures, and not those methods' own minima or saddles. RPBE has no dispersion term, so can put a state that dispersion binds, as it does a large adsorbed molecule, far too high. Short launches in RPBE start each run, seed its spins, and print the charges of r²SCAN+rVV10's orbitals, which they then hold still. Their energies and forces, of which VASP can warn, aren't used. HSE06's exact exchange is on VASP's coarser grid (PRECFOCK = Fast), which by an estimate puts about 1% of such cases off by 0.02 to 0.05 eV, or over 10% of a small value.", "search": "Paths were searched with the potential PET-MAD (PET-MAD-S 1.6, learned from r²SCAN without spin), with D3(BJ) added. From 6 choices of reacting atoms it relaxed 179 poses with the bonds half made, tried to climb from 31 of them to saddles, and drove the bonds from 16 other starts, and found 6 paths, repeats included. The choices were of these sorts: over two atoms that aren't bonded; over two bonded atoms. 3 of the lowest paths were then tried in DFT. The record gives one that runs downhill from the gas if there is one, and otherwise the lowest, preferring those without side reactions. Each saddle has a negative curvature in DFT, and was followed down on both sides. A lower path, or another reaction altogether, may exist. Any barrier between the gas and the path's start wasn't searched for in DFT. Beside those counts, a second search from 37 new starts, with another learned potential, offered DFT no further path. The lowest product was also sought by a second search, from new starts.", "zero_point_terms": "They are harmonic, from the vibrations of 15 atoms at and around the reacting bonds, with all the others held. DFT's are from central differences of 0.03 Å, which soften the turning of an X–H, so that a free H₂'s or HF's reads up to about 200i cm⁻¹. "}, "known_errors": ["This sort of step hasn't been checked against measurements. Where 17 saddles from the same search were set against experiments, mostly for small molecules on silicon and metals, r²SCAN+rVV10's energy from the gas was off by 0.38 eV on average (70% of their mean size), and too low in 16. These checks, and any counts of repeated searches, are from calculations in our DFT code, another code. The quickest 26 of 28 steps that were searched afresh in both codes had the same sort of outcome, though in one a search found only a part of the path. Their r²SCAN+rVV10 barriers and other energies differed by a mean 0.018 eV (under 2%), and by at most 0.05 eV but for two reaction energies (0.13 and 0.28 eV), whose searches probably found different products. The other 2 weren't compared.", "In a random 44 steps with a whole barrier, a harder search from another seed moved that by a mean 0.04 eV (3%), and lowered no highest saddle by over 0.05 eV, but in two it found only a barrier 0.3 or 0.5 eV (5 or 48%) higher. Of eight with a partial or stray path, it lowered one by 1.05 eV (75% of those barriers' mean). Of 11 with no barrier, it gave a saddle in one. ", "Energies are electronic ones, extrapolated to no smearing, with no zero-point, thermal or entropy terms and no spin–orbit coupling. They hold for this slab and coverage, and the slab's size wasn't varied for this case.", "A surface that earlier steps prepared may not be in its lowest form. "], "doubts": ["Some of these results are doubtful; see the notes after them."], "reacting_bonds": {"mechanism_searched": "The molecule's F goes to Ga. Its H goes to NH₂, which leaves as NH₃.", "site_and_mechanism": "over two bonded atoms", "bonds_to_form": ["Ga74–F147", "N91–H148"], "bonds_to_break": ["F147–H148"], "bonds_free_to_break_or_stay": ["N91–Ga74", "N91–Ga76"]}, "outcome": "One saddle was found on the path.", "values": [{"quantity": "barrier, for a later part of the step", "definition": "The energy of the saddle less that of the path's start. Each method takes its own largest such value, among the sound states that it calculated, so in HSE06-D3(BJ) and RPBE it's from the adsorbed complex to the saddle.", "eV": {"r²SCAN+rVV10": 1.24, "HSE06-D3(BJ)": 1.31, "rev-vdW-DF2": 1.25, "RPBE": 1.11}, "agreement": "The slab's 3 methods with dispersion span 0.07 eV, or 6% of r²SCAN+rVV10's value.", "zero_point_term_to_add_eV": {"r²SCAN+rVV10": -0.07}}, {"quantity": "saddle's energy from the gas, for a later part of the step", "definition": "The energy of the saddle less that of the reactants apart. It's negative where the saddle lies below the gas's level.", "eV": {"r²SCAN+rVV10": 0.48, "HSE06-D3(BJ)": 0.66, "rev-vdW-DF2": 0.55, "RPBE": 0.77}, "agreement": "The slab's 3 methods with dispersion agree on the sign, and span 0.18 eV, or 38% of r²SCAN+rVV10's value. RPBE, without dispersion, has the same sign as r²SCAN+rVV10.", "zero_point_term_to_add_eV": {"r²SCAN+rVV10": 0.03}}, {"quantity": "reverse barrier, for a part of the step", "definition": "The energy of the saddle less that of the path's end.", "eV": {"r²SCAN+rVV10": 1.41, "HSE06-D3(BJ)": 1.27, "rev-vdW-DF2": 1.2, "RPBE": 0.81}, "agreement": "The slab's 3 methods with dispersion span 0.21 eV, or 15% of r²SCAN+rVV10's value.", "zero_point_term_to_add_eV": {"r²SCAN+rVV10": -0.11}}, {"quantity": "largest rise, for a part of the step", "definition": "Each method's own largest rise from one state to a later one, between the reactants and the products, among the states that it calculated. In r²SCAN+rVV10 it's from the path's start to the saddle.", "eV": {"r²SCAN+rVV10": 1.24, "HSE06-D3(BJ)": 1.31, "rev-vdW-DF2": 1.25, "RPBE": 1.11}, "agreement": "The slab's 3 methods with dispersion span 0.07 eV, or 6% of r²SCAN+rVV10's value.", "zero_point_term_to_add_eV": {"r²SCAN+rVV10": -0.07}}, {"quantity": "adsorption energy", "definition": "The energy of the adsorbed complex less that of the reactants apart. It's negative where the gas binds, before it reacts. Only places near the reacting sites were searched.", "eV": {"r²SCAN+rVV10": -0.7, "HSE06-D3(BJ)": -0.65, "rev-vdW-DF2": -0.66, "RPBE": -0.34}, "agreement": "The slab's 3 methods with dispersion agree on the sign, and span 0.05 eV, or 7% of r²SCAN+rVV10's value. RPBE, without dispersion, has the same sign as r²SCAN+rVV10.", "zero_point_term_to_add_eV": {"r²SCAN+rVV10": 0.07}}, {"quantity": "reaction energy", "definition": "The energy of the products apart less that of the reactants apart. It's negative where the step releases energy. The surface after was relaxed from this path's end, and may not be in its lowest form.", "eV": {"r²SCAN+rVV10": -0.58, "HSE06-D3(BJ)": -0.33, "rev-vdW-DF2": -0.5, "RPBE": -0.75}, "agreement": "The slab's 3 methods with dispersion agree on the sign, and span 0.25 eV, or 43% of r²SCAN+rVV10's value. RPBE, without dispersion, has the same sign as r²SCAN+rVV10.", "zero_point_term_to_add_eV": {"r²SCAN+rVV10": -0.02}}, {"quantity": "reaction energy to the lowest product found", "definition": "The same equation's energy, to the lowest product found, which was built from another form of it by exchanging the places of unlike groups on one or two atoms, and relaxed by DFT. No path to that product was calculated. This case's series take this value. Its route or site: over two bonded atoms. In it Ga74 is bonded to N80, N67, N96 and F147; Ga76 is bonded to N82, N69, N93 and F147; F147 is bonded to Ga76 and Ga74.", "eV": {"r²SCAN+rVV10": -1.13, "HSE06-D3(BJ)": -0.89, "rev-vdW-DF2": -1.1, "RPBE": -1.41}, "agreement": "The slab's 3 methods with dispersion agree on the sign, and span 0.24 eV, or 21% of r²SCAN+rVV10's value. RPBE, without dispersion, has the same sign as r²SCAN+rVV10."}, {"quantity": "reaction energy before anything leaves", "definition": "The energy of the path's end less that of the reactants apart.", "eV": {"r²SCAN+rVV10": -0.93, "HSE06-D3(BJ)": -0.62, "rev-vdW-DF2": -0.65, "RPBE": -0.04}, "agreement": "The slab's 3 methods with dispersion agree on the sign, and span 0.31 eV, or 33% of r²SCAN+rVV10's value. RPBE, without dispersion, has the same sign as r²SCAN+rVV10.", "zero_point_term_to_add_eV": {"r²SCAN+rVV10": 0.13}}, {"quantity": "desorption energy of what leaves", "definition": "The energy of the products apart less that of the path's end. It includes the surface's relaxation afterwards, and no barrier to it was searched for. In r²SCAN+rVV10 its surface after the step lies 0.56 eV above the lowest product found, so a better way to the gas may need up to that much less.", "eV": {"r²SCAN+rVV10": 0.35, "HSE06-D3(BJ)": 0.28, "rev-vdW-DF2": 0.15, "RPBE": -0.71}, "agreement": "The slab's 3 methods with dispersion agree on the sign, and span 0.20 eV, or 57% of r²SCAN+rVV10's value. RPBE, without dispersion, has the opposite sign to r²SCAN+rVV10.", "zero_point_term_to_add_eV": {"r²SCAN+rVV10": -0.15}}], "notes": ["The first search's path had its top at +0.48 eV from the reactants apart in r²SCAN+rVV10, and a saddle at which none of the step's bonds was clearly changing. So the search was repeated from another seed. That gave a path whose saddles and end reach +0.48 eV, and whose reaction energy, with any further reactions, is -0.58 eV. It was less sound or not clearly better, so this record gives the first. The first's reaction energy, with any further reactions, is -0.57 eV.", "No rate is given, since the barrier or the vibrations that were calculated don't support one."], "states": {"about": "All of these are r²SCAN+rVV10's, unless a key names another method. An atom's number is its place in the cell, and a bonded neighbour is any atom within about 1.3 times the sum of the covalent radii, which at a saddle can be a mere contact. Energies count from the surface before the step, with any arriving gas far away. An imaginary wavenumber is from DFT's curvature along a direction that the optimiser's model gave, so its size is roughly a lower limit. Stiff vibrations are the harmonic ones above 1300 cm⁻¹, of the atoms around the reacting bonds alone. A slab's gap and edges are those of the whole thin slab at its k-points, surface states and underside included, so they aren't the material's own. Where a molecule has no bound empty level, its LUMO is a state of its box. The dipole is the whole cell's, and is positive where its positive end is on top. Bader's charges are from VASP's smooth valence density, in basins that critic2 found, and in tests lay up to 0.23 e from those of our DFT code (about 6% of Si's, and 10% of H's). ", "in_order": [{"state": "the surface before the step", "is": "a minimum", "lengths_Å": {"N91–Ga74": 1.95, "N91–Ga76": 1.92}, "stiff_vibrations_per_cm": [1652, 2973, 3234, 3312, 3379], "bonded_neighbours_Å": {"Ga74": "N80 1.92, N67 1.93, N96 1.94, N91 1.95", "Ga76": "N93 1.92, N69 1.92, N91 1.92, N82 1.93", "N91": "H146 1.03, H115 1.04, Ga76 1.92, Ga74 1.95"}, "bader_charges_e": {"Ga74": 1.64, "Ga76": 1.64, "N91": -1.53}, "gap_eV": {"r²SCAN+rVV10": 2.58, "HSE06-D3(BJ)": 3.59}, "band_edges_from_the_vacuum_eV": {"r²SCAN+rVV10": {"highest_filled": -5.36, "lowest_empty": -2.78}, "HSE06-D3(BJ)": {"highest_filled": -6.04, "lowest_empty": -2.45}}, "dipole_e_Å": 0.16}, {"state": "the arriving gas", "is": "a molecule of HF", "lengths_Å": {"F147–H148": 0.92}, "stiff_vibrations_per_cm": [4055], "bonded_neighbours_Å": {"F147": "H148 0.92", "H148": "F147 0.92"}, "bader_charges_e": {"F147": -0.77, "H148": 0.77}, "homo_lumo_gap_eV": {"r²SCAN+rVV10": 9.72, "HSE06-D3(BJ)": 10.73}}, {"state": "the adsorbed complex", "is": "a minimum off the path, the lowest that was found with the gas whole, which may lie at another site", "energy_eV": -0.7, "lengths_Å": {"F147–H148": 0.97, "H148–F145": 1.46, "F147–H111": 1.98}, "stiff_vibrations_per_cm": [1665, 2833, 3112, 3321, 3404, 3406], "bonded_neighbours_Å": {"H111": "N109 1.01", "F145": "Ga85 2.02", "F147": "H148 0.97", "H148": "F147 0.97"}, "bader_charges_e": {"H111": 0.47, "F145": -0.8, "F147": -0.83, "H148": 0.79, "sum over the atoms from the gas": -0.04}, "gap_eV": {"r²SCAN+rVV10": 2.58, "HSE06-D3(BJ)": 3.6}, "dipole_e_Å": -0.03}, {"state": "the path's start", "is": "a minimum", "energy_eV": -0.77, "lengths_Å": {"Ga74–F147": 6.53, "N91–H148": 1.03, "F147–H148": 2.96, "N91–Ga74": 3.86, "N91–Ga76": 2.18}, "stiff_vibrations_per_cm": [1346, 1596, 1689, 3002, 3246, 3288, 3314, 3355], "bonded_neighbours_Å": {"Ga74": "N67 1.89, N80 1.89, N96 1.90, F145 1.94", "Ga76": "N93 1.90, N82 1.92, N69 2.08, N91 2.18, F145 2.09", "N91": "H148 1.03, H146 1.03, H115 1.03, Ga76 2.18", "F147": "none", "H148": "N91 1.03"}, "bader_charges_e": {"Ga74": 1.68, "Ga76": 1.72, "N91": -1.37, "F147": -0.84, "H148": 0.48, "sum over the atoms from the gas": -0.36}, "gap_eV": {"r²SCAN+rVV10": 2.53, "HSE06-D3(BJ)": 3.56}, "dipole_e_Å": -0.14, "other_bonds_since_the_reactants": "Ga74–F145 and Ga76–F145 formed"}, {"state": "the saddle", "is": "a saddle", "energy_eV": 0.48, "lengths_Å": {"Ga74–F147": 5.36, "N91–H148": 1.48, "F147–H148": 1.02, "N91–Ga74": 3.8, "N91–Ga76": 2.05}, "angles_deg": {"H148–F147–Ga74": 34, "N91–Ga74–F147": 25, "F147–H148–N91": 170, "Ga74–N91–H148": 111, "Ga76–N91–H148": 152}, "stiff_vibrations_per_cm": [1312, 1588, 2270, 3202, 3370, 3379, 3474], "bonded_neighbours_Å": {"Ga74": "N80 1.89, N67 1.90, N96 1.90, F145 1.92", "Ga76": "N82 1.94, N93 1.94, N91 2.05, N69 2.13, F145 2.12", "N91": "H115 1.02, H146 1.02, Ga76 2.05", "F147": "H148 1.02", "H148": "F147 1.02"}, "bader_charges_e": {"Ga74": 1.68, "Ga76": 1.71, "N91": -1.39, "F147": -0.81, "H148": 0.69}, "gap_eV": {"r²SCAN+rVV10": 2.45, "HSE06-D3(BJ)": 3.48}, "dipole_e_Å": -0.31, "other_bonds_since_the_reactants": "Ga74–F145 and Ga76–F145 formed"}, {"state": "the path's end", "is": "a minimum", "energy_eV": -0.93, "lengths_Å": {"Ga74–F147": 2.01, "N91–H148": 1.03, "F147–H148": 1.63, "N91–Ga74": 3.7, "N91–Ga76": 2.2}, "stiff_vibrations_per_cm": [1619, 1664, 3278, 3376, 3419, 3422, 3440], "bonded_neighbours_Å": {"Ga74": "N80 1.92, N96 1.92, N67 2.01, F145 2.00, F147 2.01", "Ga76": "N93 1.92, N82 1.92, N69 2.04, N91 2.20, F145 2.02", "N91": "H115 1.02, H146 1.02, H148 1.03, Ga76 2.20", "F147": "Ga74 2.01", "H148": "N91 1.03"}, "bader_charges_e": {"Ga74": 1.77, "Ga76": 1.73, "N91": -1.39, "F147": -0.81, "H148": 0.53}, "gap_eV": {"r²SCAN+rVV10": 2.54, "HSE06-D3(BJ)": 3.55}, "dipole_e_Å": 0.2, "other_bonds_since_the_reactants": "Ga74–F145 and Ga76–F145 formed"}, {"state": "the surface after the step", "is": "a minimum", "lengths_Å": {"Ga74–F147": 1.91}, "stiff_vibrations_per_cm": [3233, 3392], "bonded_neighbours_Å": {"Ga74": "F147 1.91, F145 2.12, N80 1.93, N96 1.93, N67 2.02", "Ga76": "N82 1.89, N93 1.90, N69 1.90, F145 1.93", "F147": "Ga74 1.91"}, "bader_charges_e": {"Ga74": 1.77, "Ga76": 1.68, "F147": -0.79}, "gap_eV": {"r²SCAN+rVV10": 2.55, "HSE06-D3(BJ)": 3.56}, "band_edges_from_the_vacuum_eV": {"r²SCAN+rVV10": {"highest_filled": -5.61, "lowest_empty": -3.06}, "HSE06-D3(BJ)": {"highest_filled": -6.28, "lowest_empty": -2.72}}, "dipole_e_Å": 0.02, "other_bonds_since_the_reactants": "Ga74–F145 and Ga76–F145 formed"}, {"state": "the leaving gas", "is": "a molecule of NH₃", "lengths_Å": {"N91–H148": 1.01}, "stiff_vibrations_per_cm": [1662, 1662, 3443, 3565, 3565], "bonded_neighbours_Å": {"N91": "H148 1.01, H115 1.01, H146 1.01", "H148": "N91 1.01"}, "bader_charges_e": {"N91": -1.2, "H148": 0.39}, "homo_lumo_gap_eV": {"r²SCAN+rVV10": 6.21, "HSE06-D3(BJ)": 6.76}}]}, "structures": {"about": "Positions in Å of the reacting groups and the atoms that hold them, with the vacuum along +z. The minima and saddles are r²SCAN+rVV10's. The slab is periodic in its plane, so two bonded atoms may be printed a cell apart.", "the path's start": "N67 0.28 -0.57 14.74; N69 3.07 0.99 14.92; Ga74 -0.18 -0.02 16.49; Ga76 2.85 1.61 16.88; N80 -0.90 1.73 16.64; N82 1.85 3.25 16.70; N91 2.43 1.30 19.00; N93 4.65 1.68 17.47; N96 -1.08 -1.35 17.50; H115 2.77 0.39 19.33; F145 1.65 -0.09 17.11; H146 1.44 1.35 19.29; F147 5.71 2.91 19.58; H148 2.87 2.07 19.51", "the saddle": "N67 0.27 -0.57 14.72; N69 3.07 0.99 14.94; Ga74 -0.19 -0.02 16.48; Ga76 2.82 1.58 16.97; N80 -0.90 1.73 16.66; N82 1.85 3.23 16.71; N91 2.46 1.15 18.95; N93 4.69 1.74 17.48; N96 -1.07 -1.35 17.50; H115 3.34 1.35 19.41; F145 1.63 -0.18 17.03; H146 2.33 0.15 19.12; F147 1.61 1.66 21.24; H148 1.86 1.47 20.27", "the path's end": "N67 0.27 -0.54 14.85; N69 3.10 1.00 14.88; Ga74 -0.14 0.00 16.73; Ga76 2.87 1.59 16.82; N80 -0.94 1.75 16.64; N82 1.84 3.21 16.70; N91 2.54 1.23 18.97; N93 4.68 1.69 17.46; N96 -1.14 -1.46 17.46; H115 2.82 2.05 19.51; F145 1.84 -0.14 16.96; H146 3.03 0.41 19.30; F147 0.13 0.34 18.69; H148 1.55 1.00 19.13"}, "notes_on_the_results": {"doubts": ["At the path's start F147–H148 parted already. No saddle was located for that, and one may lie higher.", "Another proposed path, which might be lower, came to nothing in DFT. It reacted in another way first.", "One of the potential's lowest adsorbed complexes reacted as DFT relaxed it, by this step or another, so there may be a way with no barrier.", "By the path's start N91, N97 and F145 have already moved by over 1 Å, with Ga74–F145 and Ga76–F145 formed, and Ga74–N91 parted. No saddle was located for that, and one may lie higher.", "At the saddle none of the step's own bonds is clearly forming or breaking: each is either well beyond a bond's length or little changed by the unstable mode, in which F147 moves most. So it's either a very loose saddle or that of another motion on the way, such as a group's turning. Values that rest on it are this path's, and a better path may lie lower."]}, "run_times": ["search for the lowest product with the learned potential PET-MAD and D3(BJ), 2 runs (146 to 148 atoms): 610 to 712 s each on 16 vCPUs (AMD EPYC).", "r²SCAN+rVV10 relaxation in VASP, with the learned potential PET-MAD choosing the steps (144 atoms): 1,279 s on 16 vCPUs (AMD EPYC).", "r²SCAN+rVV10 single point in VASP, after a rough start in RPBE, 28 runs (144 to 148 atoms): 322 to 691 s each on 32 vCPUs (AMD EPYC, Intel Xeon).", "r²SCAN+rVV10 relaxation of a molecule in VASP, with the learned potential PET-MAD choosing the steps, 4 runs (2 to 4 atoms): 78 to 112 s each on 8 vCPUs (AMD EPYC).", "r²SCAN+rVV10 single point of a molecule in VASP, after a rough start in RPBE, 4 runs (2 to 4 atoms): 94 to 124 s each on 8 vCPUs (AMD EPYC, Intel Xeon).", "r²SCAN+rVV10 relaxation in VASP, with the learned potential PET-MAD choosing the steps, 20 runs (144 to 148 atoms): 454 to 2,215 s each on 32 vCPUs (AMD EPYC, Intel Xeon).", "relaxations with the learned potential PET-MAD and D3(BJ), 2 runs (144 to 146 atoms): 278 to 821 s each on 8 vCPUs (AMD EPYC, Intel Xeon).", "search for the step's paths with the learned potential PET-MAD and D3(BJ), 2 runs (148 atoms): 7,416 to 11,580 s each on 16 vCPUs (AMD EPYC).", "starts for a second search with the learned potential PET-MAD and D3(BJ), 2 runs (148 atoms): 360 to 586 s each on 8 vCPUs (AMD EPYC, Intel Xeon).", "searches for saddles and their ends with a learned potential, and not DFT, 2 runs (148 atoms): 195 to 241 s each on one shared H100.", "r²SCAN+rVV10 search for saddles and their ends in VASP, with the learned potential PET-MAD choosing the steps, 2 runs (148 atoms): 16,794 to 25,681 s each on 32 vCPUs (AMD EPYC).", "first guesses at the step's saddles with the learned potential PET-MAD and D3(BJ) (148 atoms): 653 s on 16 vCPUs (AMD EPYC).", "relaxations with a learned potential, and not DFT (144 atoms): 43 s on one shared H100.", "checks of the proposed structures with the learned potential PET-MAD and D3(BJ) (148 atoms): 42 s on 8 vCPUs (Intel Xeon).", "r²SCAN+rVV10 relaxation in VASP, by BFGS steps (144 atoms): 1,476 s on 32 vCPUs (Intel Xeon).", "rev-vdW-DF2 single point in VASP, after a rough start in RPBE, 11 runs (144 to 148 atoms): 224 to 489 s each on 16 vCPUs (AMD EPYC, Intel Xeon).", "RPBE single point in VASP, after a rough start in RPBE, 11 runs (144 to 148 atoms): 192 to 1,146 s each on 16 vCPUs (AMD EPYC, Intel Xeon).", "HSE06-D3(BJ) single point in VASP, after a rough start in RPBE, 11 runs (144 to 148 atoms): 522 to 989 s each on 32 vCPUs (AMD EPYC, Intel Xeon).", "rev-vdW-DF2 single point of a molecule in VASP, after a rough start in RPBE, 2 runs (2 to 4 atoms): 33 to 34 s each on 8 vCPUs (AMD EPYC).", "RPBE single point of a molecule in VASP, after a rough start in RPBE, 2 runs (2 to 4 atoms): 18 to 20 s each on 8 vCPUs (AMD EPYC).", "HSE06-D3(BJ) single point of a molecule in VASP, after a rough start in RPBE, 2 runs (2 to 4 atoms): 27 to 30 s each on 8 vCPUs (AMD EPYC).", "r²SCAN+rVV10 force constants by finite differences in VASP, 10 runs (144 to 148 atoms): 8,362 to 17,579 s each on 32 vCPUs (AMD EPYC, Intel Xeon).", "r²SCAN+rVV10 force constants by finite differences in VASP, 2 runs (2 to 4 atoms): 263 to 451 s each on 8 vCPUs (AMD EPYC)."]}